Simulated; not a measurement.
{"formula": "K2Mn3O7", "space_group": "P-1", "property": "orbital make-up of the electronic states", "method": {"name": "r²SCAN+U (U = 1.7 eV on Mn), with Löwdin's projections of the states", "program": "our DFT code", "known_error": "In our tests on eleven compounds of Cr to Ni, VASP's U, which acts on other orbitals than our DFT code's, gave the d states 1 to 9 points more of the valence edge, in one made the lowest empty state another band's, and moved the d states' centre up by up to 0.4 eV and the anion's p down by up to 0.6 in the five where those were compared, while another choice of orbitals often changes a share by 10 to 60% of itself."}, "notes": ["Our DFT code projects the states on free atoms' orbitals, made orthogonal by Löwdin's method, and our own script averages over energy, so counts and shares are approximate.", "A shell's centre is the mean energy of the middle 80% of its filled states, over all its element's atoms, and its marks are the means around their 10% and 90% points. Its count includes its share of the bonds, so a formally empty shell has one too.", "What a shell has below the lowest energy that is counted, as in the 2s bands of N, O and F, is left out, so its count can be short.", "Energies are from the valence-band top, and states are counted down to −12 eV, or −17 for K 3p. A shell may have gaps between its marks, so its centre is a mean and needn't be a level. Weight in a distant band can pull a mark far out, and the centre too.", "The U lowers the filled states of the shell that it acts on and raises the empty ones, so these figures depend on its size.", "The shares of the highest filled and the lowest empty state are means over any states that are degenerate with them. Those within 0.3 eV can differ, since a flatter band nearby can outweigh that state.", "The rest of the states lies in shells that aren't named, such as most elements' outer s, or in no orbital, as between the atoms. Most metals' empty p shells aren't projected on, so their neighbours' counts and shares take in part of that weight.", "The remaining notes are on the crystal's structure and ground state.", "In our tests on oxides, the gap in r²SCAN with a U missed measured ones by 0.5 eV on average, and was about as often too wide as too narrow.", "r²SCAN+U can choose the wrong magnetic order, or give one to a crystal that really has none."], "caution": "The crystal's structure or ground state is in some doubt; see the notes after the results.", "values": {"filled_shells": {"K 3p": {"electrons_per_atom": 5.9, "centre_eV": -12.28, "lower_mark_eV": -12.6, "upper_mark_eV": -12.0}, "Mn 3d": {"electrons_per_atom": 4.8, "centre_eV": -4.03, "lower_mark_eV": -6.1, "upper_mark_eV": -1.5}, "O 2p": {"electrons_per_atom": 4.9, "centre_eV": -2.93, "lower_mark_eV": -5.3, "upper_mark_eV": -0.9}}, "shares_within_0.3_eV_of_the_valence_band_top_percent": {"O 2p": 78, "Mn 3d": 20, "the rest": 2}, "shares_within_0.3_eV_of_the_conduction_band_bottom_percent": {"Mn 3d": 52, "O 2p": 39, "the rest": 8}, "shares_of_the_highest_filled_state_percent": {"O 2p": 79, "Mn 3d": 19, "the rest": 2}, "shares_of_the_lowest_empty_state_percent": {"Mn 3d": 53, "O 2p": 36, "the rest": 11}, "other_spins_edge_below_the_valence_band_top_eV": 0.53, "other_spins_edge_above_the_conduction_band_bottom_eV": 0.49, "top_and_bottom_have_opposite_spins": false}, "structure": {"cell": {"a": 7.044, "b": 7.626, "c": 7.59, "alpha": 109.89, "beta": 99.71, "gamma": 117.62}, "sites": [["K", "2i", 0.1888, 0.1954, 0.3928], ["K", "2i", 0.2491, 0.2941, -0.027], ["Mn", "2i", 0.1406, 0.6425, 0.4201], ["Mn", "2i", 0.2792, 0.7805, 0.8588], ["Mn", "2i", 0.4231, 0.9192, 0.2786], ["O", "2i", 0.0352, 0.3697, 0.2005], ["O", "2i", 0.1241, 0.7911, 0.2784], ["O", "2i", 0.1823, 0.5246, 0.614], ["O", "2i", 0.2496, 0.9067, 0.6788], ["O", "2i", 0.3562, 0.6897, 0.041], ["O", "2i", 0.3844, 0.0462, 0.1082], ["O", "2i", 0.4584, 0.8009, 0.4582]], "relaxed_in": "r²SCAN+U (U = 1.7 eV on Mn)", "starting_structure": "a guess, made by putting other elements into another crystal's structure, and relaxing or resizing it with learned potentials"}, "ground_state": {"method": "r²SCAN+U", "program": "our DFT code", "energy_above_hull_meV_per_atom": 0, "magnetic_order": "ferromagnetic", "kind_of_order_is_decided_in_this_method": false}, "notes_on_the_results": {"notes": ["The highest energy at which K 3p holds most of the states is −11.99 eV, and the next band begins 5.05 eV above that.", "The remaining notes are on the crystal's structure and ground state.", "The crystal's relaxation moved far from the starting structure.", "The magnetic order is undecided, since the lowest states are too close to rank with confidence.", "The gap depends on the order: in r²SCAN+U and on the same k-points, another state, with opposed spins and no net moment, has a gap that is 0.21 eV wider."]}, "run_times": {"this_property": ["Our DFT code, r²SCAN+U single point with density of states (24 atoms, 80 k-points, 810-point k-mesh for the density of states, spin-polarised): 2.9 min on 16 vCPUs (AMD EPYC)."]}}